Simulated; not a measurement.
{"formula": "Y5AgSi2", "space_group": "I4/mcm", "property": "optical response and colour of a metal", "method": {"name": "r²SCAN", "program": "dft", "known_error": "In our tests on 21 metals, its reflectance near 633 nm missed the measured one by 4 percentage points in the median, but by 19 to 28 in copper, TiN and AuAl₂, and in an earlier test by 38 in VN."}, "notes": ["The spectrum is that of independent particles, without local fields or spin–orbit coupling. The free electrons' damping isn't calculated, but taken as 0.1 eV. The transitions between bands are smeared by 0.1 eV, and their lifetimes, which would smooth peaks and dips, are left out.", "A reflectance is a flat surface's at normal incidence, and the colour is that of its mirror reflection in daylight. They and ε are means over polarisations. The film is free-standing and has that mean ε, and the sunlight is AM1.5G. The sphere is far smaller than the wavelength, and a value for a range is a mean over photon energy.", "The lowest plasmon is taken as the first energy at which ε₁ rises through zero with an ε₂ under 2, or under 5 if that zero is sharp. The strongest peak of energy loss can lie far higher. Over 8 eV ε₁ often grazes zero, so the plasmon can be many eV wide, and another zero could have counted. Its energy hasn't been tested against measurement."], "values": {"unscreened_plasma_energy_of_free_electrons_eV": 1.92, "least_unscreened_plasma_energy_over_polarisations_eV": 1.73, "polarisation_of_plasmon_and_onset": "across c", "lowest_plasmon_eV": 13.44, "interband_onset_eV": null, "reflectance_percent": {"450 nm": 38, "550 nm": 47, "633 nm": 50, "650 nm": 52}, "permittivity_at_633_nm": {"ε1": -3.1, "ε2": 11}, "interband_ε2": {"0.5 eV": 82, "0.75 eV": 55, "1 eV": 29, "1.25 eV": 22, "1.5 eV": 18, "2 eV": 11, "3 eV": 7.8, "5 eV": 7.4}, "plasmonic_quality_−ε1/ε2_at_633_nm": 0.27, "colour_CIELAB": {"L*": 73, "a*": 1, "b*": 9, "C*": 9}, "sunlight_absorbed_by_an_opaque_piece_percent": 45, "daylight_through_a_10_nm_film_percent": 40, "width_of_hyperbolic_range_eV": 0.0, "absorption_of_a_small_sphere_in_water_um2_per_um3": {"400 to 700 nm": 25, "700 to 1350 nm": 7.1}, "mean_interband_ε2_from_800_to_2500_nm": 37}, "structure": {"cell": {"a": 7.505, "c": 14.39}, "sites": [["Y", "4c", 0, 0, 0], ["Y", "16l", 0.1715, 0.6715, 0.1405], ["Ag", "4a", 0, 0, 0.25], ["Si", "8h", 0.3775, 0.8775, 0]], "relaxed_in": "r²SCAN", "starting_structure": "a calculated one from the Alexandria database"}, "ground_state": {"method": "r²SCAN", "program": "dft", "energy_above_hull_meV_per_atom": 35, "magnetic_order": "none"}, "notes_on_the_results": {"notes": ["The free electrons' plasma energy is 1.92 eV (2.0 across c and 1.7 along c). The plasmon is given for light polarised across c, where the crystal conducts best. That polarisation's ε₁ first rises through zero at 2.74 eV, but with an ε₂ of 8.1 that is too damped to count as a plasmon. The lowest zero that is sharp, or has little loss, is the plasmon at 13.44 eV.", "For light polarised across c, the ε₂ of the transitions between bands is already over 1 at 0.3 eV, the lowest energy that is looked at, so no onset is given. A clear window, in which it stays under 1 just above the plasmon, is looked for only where the plasmon lies under 5 eV.", "At 633 nm, depending on the polarisation, it reflects 49% across c and 54% along c, a contrast of 6 points by the unrounded values.", "The absorption of a small sphere of it in water has no strong, clear peak between 0.5 and 5 eV, but rises to 54 μm² per μm³ by 5 eV. The sphere's plasmon needs ε₁ near −3.5 and a small ε₂.", "From 4.98 eV to 5.63 eV, ε₁ is negative for one polarisation and positive for another, and that is the widest of several such stretches. But to count as hyperbolic it has to be larger in size than ε₂ in both, and no such range is 0.05 eV wide. Within that stretch it comes nearest at 5.31 eV, where ε is 1.7 + 7.3i across c and −1.8 + 7.9i along c."]}, "run_times": {"this_property": ["r²SCAN single point with independent-particle optics (16 atoms, 147 k-points, 245 bands, k·p interpolation between the k-points): 2.2 min on 4 vCPUs (AMD EPYC)."]}}